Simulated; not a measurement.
{"material": "amorphous SiO₂/largely crystalline HfO₂ with an oxide layer of 75% Ca and 25% In", "family": "dipole layers between amorphous silica and largely crystalline hafnia", "design": {"dopant": "In", "codopant": "Ca", "share": 75}, "added_cations_1e14_per_cm2": {"Ca": 5.44, "In": 1.81}, "method": "Learned potentials made this structure. NEP89 quenched the two films, and PET-MAD relaxed them, and then, with every mass set to 25 u, melted the middle of the stack at 5000 K, held it at 3200 K for 4.5 ps, cooled it to 1400 K in 9 ps and then to 100 K, and relaxed it. r²SCAN at 500 eV (PAW, Γ point, dipole correction) then relaxed it for up to 12 steps, towards 0.12 eV/Å. Atoms tagged 0 stayed where the potentials put them, and those tagged 2 moved as one body. The undoped stacks' and crystalline oxides' values were calculated beforehand in the DFT code, with the same PAW files. A threshold shift is the vacuum step of a blank, which is the same stack with a layer of HfO₂, less this stack's.", "check_against_measurements": "This method missed its check: for six elements, differences between mean shifts were 0.32 V off, where 0.25 was allowed and predicting no change gives 0.44. That supports a large change's direction, and not its size. The other quantities are unchecked. No measured shift was compared for Ca. No measured shift was compared for In.", "limits": "There is no silicon channel, gate metal or fixed charge, and the layer was put at the interface by hand. The potentials have no explicit long-range electrostatics. PET-MAD's energies favour large dipoles more than r²SCAN's do, so it probably exaggerates differences between layers. The slab's free faces can set its gap. The melt's height is fixed by an assumed volume for each oxide, which the added thickness mostly repeats.", "note": "This is one small glass. Its step scatters from glass to glass by 0.6 to 1.2 V, depending on the layer, so only the mean of many is a prediction. A state's shares are as the DFT code divides it among the atoms, and another division would give other shares.", "zero_of_the_shifts": "The blank only adds HfO₂ to HfO₂, which should shift nothing, yet its vacuum step lies 0.26 ± 0.05 V from that of the stack with no layer, for an unknown cause. So the zero of these shifts is unsure by about that much, and those from the blank were mostly more negative than the measured ones.", "threshold_shift_of_all_cells_V": {"mean": -0.703, "standard_error": 0.071, "cells": 127, "mean_from_the_stack_with_no_layer": -0.442}, "r2SCAN": {"vacuum_step_hafnia_less_silica_eV": -0.459, "slab_gap_eV": 3.827, "highest_filled_state_shares": {"O": 0.95, "Si": 0.0, "Hf": 0.03, "Ca": 0.02, "In": 0.0}, "lowest_empty_state_shares": {"O": 0.6, "Si": 0.05, "Hf": 0.08, "Ca": 0.06, "In": 0.2}, "threshold_shift_V": -0.969, "largest_force_left_eV_per_angstrom": 0.074, "dopants": {"Ca": {"effective_coordination_number": 4.85, "oxygen_bond_angstrom": 2.284, "share_of_its_oxygens_on_Si": 0.25, "share_of_its_oxygens_on_Hf": 0.83}, "In": {"effective_coordination_number": 4.83, "oxygen_bond_angstrom": 2.117, "share_of_its_oxygens_on_Si": 0.5, "share_of_its_oxygens_on_Hf": 0.75}}, "Si_O_Si_bridges": 43, "oxygens_on_one_Si": 10, "O_O_bonds": 0}, "structure_from_the_learned_potentials": {"cell_angstrom": [10.5, 10.5, 29.0], "elements": "O Si Si Si O O O Si O O O Si Si O Si O Si Si Si O Si O O Si O O O Si Si O O O O O Si O O Si O O Si O O O O Si O O Si O O O O Si O Si O O O Si Si O O Si O O O O O O O O O O O O O O O Hf O O O Hf O O O Hf O O Hf O Hf O O O O Hf O O O Hf O O Hf O O Hf Hf Hf O O O Hf O Hf O O O O O Hf Hf Hf Hf O O O Hf Hf O O Hf O O O Hf Hf Hf O Hf O O O Ca O O Ca Ca O O In O O O Ca O Ca O Ca In", "tags": "00111100000110111001000110100110001110100111110011010100111110001101111012212111111212121221211121122221122121122121221212122111122212221121222111111111111111111", "positions_angstrom": [[3.377, 3.662, 6.112], [4.443, 4.417, 7.096], [7.092, 6.497, 9.298], [5.443, 1.734, 11.606], [4.752, 6.683, 12.573], [9.772, 7.334, 12.238], [4.053, 10.207, 8.56], [3.452, 9.07, 7.557], [10.32, 10.194, 5.925], [0.429, 7.787, 7.208], [9.6, 4.135, 7.423], [1.859, 5.496, 14.02], [4.885, 9.796, 9.945], [0.727, 4.237, 5.468], [5.994, 6.39, 13.553], [4.561, 0.467, 11.04], [0.857, 7.471, 11.828], [1.226, 7.245, 8.557], [0.24, 4.218, 8.542], [3.58, 9.354, 13.849], [5.361, 7.169, 7.04], [0.87, 9.965, 8.38], [9.397, 2.346, 5.434], [1.995, 9.73, 13.822], [0.853, 1.307, 10.134], [4.699, 8.564, 6.653], [9.809, 0.412, 12.512], [9.644, 3.925, 5.836], [10.428, 0.563, 9.055], [1.758, 0.806, 13.527], [9.024, 0.092, 9.74], [4.219, 6.012, 6.973], [7.773, 5.666, 8.067], [6.551, 6.678, 6.048], [0.959, 2.776, 10.797], [5.03, 3.144, 10.898], [10.364, 3.712, 10.008], [0.819, 9.331, 6.88], [5.641, 7.2, 14.923], [2.749, 7.837, 8.395], [1.814, 3.294, 6.314], [8.237, 7.257, 10.145], [5.2, 1.938, 13.197], [4.548, 8.29, 10.55], [7.354, 6.867, 12.763], [4.748, 6.704, 10.955], [6.019, 4.172, 6.703], [0.948, 5.666, 8.653], [7.688, 10.436, 10.631], [6.484, 9.925, 9.646], [9.992, 1.498, 7.802], [1.342, 8.758, 12.703], [1.41, 1.772, 5.904], [3.83, 4.014, 10.193], [2.364, 9.515, 6.429], [7.235, 5.285, 6.558], [1.582, 6.173, 12.517], [2.454, 3.316, 10.608], [0.944, 7.644, 10.196], [0.245, 1.463, 13.231], [8.293, 7.701, 11.726], [4.112, 3.984, 8.62], [5.928, 7.349, 8.568], [10.37, 1.303, 6.22], [6.136, 5.916, 10.484], [0.569, 2.807, 12.342], [1.483, 3.366, 7.912], [7.857, 9.263, 11.773], [7.04, 1.267, 11.387], [1.522, 9.519, 15.398], [3.644, 5.607, 10.526], [8.346, 4.826, 5.441], [0.055, 1.213, 17.678], [3.483, 5.347, 21.748], [10.482, 0.096, 21.745], [0.5, 4.9, 14.644], [6.982, 7.874, 21.558], [3.798, 4.469, 18.91], [3.063, 4.38, 14.005], [3.555, 8.105, 19.49], [5.137, 6.727, 19.875], [1.707, 1.479, 20.014], [3.239, 1.296, 17.849], [10.483, 3.873, 23.134], [2.116, 9.367, 18.98], [8.731, 2.579, 23.505], [8.783, 1.358, 19.893], [1.732, 1.21, 22.028], [5.027, 1.958, 15.853], [5.232, 7.832, 23.513], [3.483, 3.871, 23.13], [5.23, 1.818, 19.605], [5.234, 1.208, 22.028], [3.724, 7.143, 17.638], [1.745, 6.846, 19.863], [6.94, 6.779, 17.515], [3.481, 2.62, 21.544], [8.813, 10.417, 17.789], [6.695, 4.401, 18.606], [1.736, 5.019, 23.564], [3.482, 0.093, 21.742], [8.732, 6.465, 22.045], [1.732, 2.579, 23.498], [6.812, 9.519, 17.502], [7.212, 8.333, 15.869], [8.733, 10.276, 23.562], [10.483, 5.349, 21.752], [5.256, 0.429, 17.864], [10.481, 9.128, 23.14], [1.743, 10.364, 17.363], [4.917, 9.563, 19.294], [5.232, 2.578, 23.5], [10.475, 2.624, 21.547], [8.53, 5.451, 17.983], [5.233, 5.018, 23.563], [10.399, 7.863, 19.34], [10.473, 7.876, 21.559], [8.73, 7.833, 23.52], [8.813, 9.677, 15.898], [6.981, 2.622, 21.545], [6.491, 9.711, 14.563], [8.732, 1.212, 22.03], [7.227, 2.665, 19.391], [5.235, 6.46, 22.041], [6.984, 3.871, 23.133], [8.539, 7.039, 15.254], [8.809, 4.338, 16.419], [9.052, 3.813, 19.167], [4.768, 3.667, 14.771], [3.482, 9.127, 23.137], [6.984, 5.347, 21.75], [1.734, 10.274, 23.559], [0.016, 2.441, 19.422], [5.231, 10.274, 23.56], [1.73, 7.832, 23.512], [8.734, 5.02, 23.566], [5.21, 5.623, 18.056], [3.254, 2.641, 19.333], [6.983, 9.126, 23.139], [1.379, 3.504, 18.388], [1.733, 6.462, 22.042], [6.983, 0.094, 21.745], [3.48, 7.872, 21.556], [8.819, 6.624, 19.856], [8.25, 0.446, 14.016], [7.192, 1.423, 17.836], [6.253, 4.818, 13.901], [0.012, 7.796, 15.78], [6.901, 8.217, 19.404], [8.875, 9.25, 19.366], [4.677, 4.813, 16.305], [3.757, 7.929, 15.601], [0.112, 9.113, 17.634], [10.343, 6.482, 17.767], [4.024, 9.809, 16.528], [0.178, 3.202, 16.182], [2.189, 6.709, 15.11], [1.969, 5.584, 17.946], [9.983, 1.941, 14.577], [8.762, 5.072, 14.334], [4.81, 0.336, 14.605]]}, "structure_after_r2SCAN": {"cell_angstrom": [10.5, 10.5, 29.0], "elements": "O Si Si Si O O O Si O O O Si Si O Si O Si Si Si O Si O O Si O O O Si Si O O O O O Si O O Si O O Si O O O O Si O O Si O O O O Si O Si O O O Si Si O O Si O O O O O O O O O O O O O O O Hf O O O Hf O O O Hf O O Hf O Hf O O O O Hf O O O Hf O O Hf O O Hf Hf Hf O O O Hf O Hf O O O O O Hf Hf Hf Hf O O O Hf Hf O O Hf O O O Hf Hf Hf O Hf O O O Ca O O Ca Ca O O In O O O Ca O Ca O Ca In", "tags": "00111100000110111001000110100110001110100111110011010100111110001101111012212111111212121221211121122221122121122121221212122111122212221121222111111111111111111", "positions_angstrom": [[3.377, 3.662, 6.112], [4.443, 4.417, 7.096], [7.1, 6.507, 9.291], [5.485, 1.77, 11.55], [4.785, 6.692, 12.561], [9.81, 7.365, 12.187], [4.053, 10.207, 8.56], [3.452, 9.07, 7.557], [10.32, 10.194, 5.925], [0.429, 7.787, 7.208], [9.6, 4.135, 7.423], [1.946, 5.538, 13.936], [4.894, 9.808, 9.938], [0.727, 4.237, 5.468], [6.06, 6.422, 13.509], [4.591, 0.501, 11.012], [0.891, 7.504, 11.785], [1.226, 7.245, 8.557], [0.24, 4.218, 8.542], [3.675, 9.409, 13.692], [5.361, 7.169, 7.04], [0.87, 9.965, 8.38], [9.397, 2.346, 5.434], [2.094, 9.783, 13.71], [0.857, 1.325, 10.118], [4.699, 8.564, 6.653], [9.839, 0.46, 12.464], [9.644, 3.925, 5.836], [10.428, 0.563, 9.055], [1.831, 0.849, 13.387], [9.027, 0.073, 9.701], [4.219, 6.012, 6.973], [7.773, 5.666, 8.067], [6.551, 6.678, 6.048], [0.972, 2.794, 10.782], [5.061, 3.177, 10.856], [10.358, 3.716, 10.003], [0.819, 9.331, 6.88], [5.74, 7.257, 14.862], [2.749, 7.837, 8.395], [1.814, 3.294, 6.314], [8.256, 7.287, 10.102], [5.287, 1.987, 13.136], [4.558, 8.306, 10.544], [7.392, 6.898, 12.691], [4.765, 6.719, 10.946], [6.019, 4.172, 6.703], [0.948, 5.666, 8.653], [7.692, 10.449, 10.587], [6.488, 9.914, 9.619], [9.992, 1.498, 7.802], [1.379, 8.799, 12.638], [1.41, 1.772, 5.904], [3.839, 4.034, 10.187], [2.364, 9.515, 6.429], [7.235, 5.285, 6.558], [1.641, 6.214, 12.439], [2.465, 3.333, 10.596], [0.941, 7.677, 10.16], [0.302, 1.485, 13.185], [8.333, 7.74, 11.68], [4.112, 3.984, 8.62], [5.928, 7.349, 8.568], [10.37, 1.303, 6.22], [6.156, 5.927, 10.48], [0.577, 2.848, 12.32], [1.483, 3.366, 7.912], [7.884, 9.294, 11.735], [7.068, 1.31, 11.286], [1.656, 9.595, 15.287], [3.662, 5.627, 10.508], [8.346, 4.826, 5.441], [0.198, 1.288, 17.552], [3.638, 5.444, 21.606], [10.636, 0.193, 21.603], [0.585, 4.949, 14.547], [7.136, 7.972, 21.415], [3.929, 4.556, 18.772], [3.138, 4.412, 13.896], [3.686, 8.189, 19.362], [5.282, 6.814, 19.73], [1.849, 1.575, 19.872], [3.382, 1.374, 17.733], [10.637, 3.97, 22.991], [2.248, 9.469, 18.89], [8.885, 2.677, 23.363], [8.936, 1.436, 19.735], [1.887, 1.307, 21.885], [5.139, 2.015, 15.769], [5.386, 7.929, 23.371], [3.638, 3.969, 22.988], [5.379, 1.906, 19.464], [5.388, 1.306, 21.885], [3.851, 7.231, 17.51], [1.894, 6.92, 19.711], [7.074, 6.869, 17.39], [3.635, 2.718, 21.402], [8.953, 10.5, 17.688], [6.826, 4.485, 18.47], [1.891, 5.117, 23.422], [3.637, 0.191, 21.6], [8.887, 6.562, 21.902], [1.886, 2.676, 23.356], [6.952, 9.607, 17.403], [7.326, 8.4, 15.776], [8.887, 10.373, 23.419], [10.638, 5.446, 21.61], [5.4, 0.518, 17.748], [10.636, 9.226, 22.998], [1.884, 10.452, 17.267], [5.046, 9.649, 19.17], [5.387, 2.675, 23.357], [10.629, 2.722, 21.404], [8.658, 5.533, 17.865], [5.387, 5.116, 23.421], [10.552, 7.932, 19.194], [10.628, 7.973, 21.416], [8.884, 7.93, 23.377], [8.934, 9.738, 15.793], [7.136, 2.72, 21.403], [6.57, 9.767, 14.481], [8.886, 1.31, 21.888], [7.372, 2.752, 19.251], [5.389, 6.558, 21.899], [7.138, 3.969, 22.99], [8.645, 7.13, 15.105], [8.9, 4.42, 16.288], [9.187, 3.892, 19.023], [4.843, 3.716, 14.698], [3.637, 9.225, 22.994], [7.139, 5.445, 21.607], [1.888, 10.372, 23.416], [0.162, 2.53, 19.288], [5.386, 10.372, 23.417], [1.884, 7.93, 23.369], [8.889, 5.118, 23.423], [5.344, 5.709, 17.933], [3.402, 2.73, 19.204], [7.137, 9.224, 22.997], [1.515, 3.582, 18.231], [1.887, 6.559, 21.899], [7.138, 0.192, 21.603], [3.635, 7.97, 21.414], [8.963, 6.705, 19.716], [8.311, 0.537, 14.007], [7.335, 1.52, 17.689], [6.335, 4.853, 13.841], [0.117, 7.887, 15.646], [7.043, 8.3, 19.281], [9.027, 9.32, 19.24], [4.741, 4.893, 16.189], [3.849, 7.999, 15.486], [0.266, 9.186, 17.502], [10.476, 6.557, 17.619], [4.14, 9.883, 16.403], [0.268, 3.283, 16.096], [2.292, 6.755, 15.007], [2.113, 5.662, 17.772], [10.083, 1.939, 14.554], [8.852, 5.154, 14.216], [4.879, 0.384, 14.52]]}, "run_times": ["melt and quench of 2 cells with the learned potential PET-MAD, 64 runs (161 atoms): 2,178 to 7,550 s each on 4 vCPUs (AMD EPYC, Intel Xeon).", "r²SCAN relaxation, 127 runs (161 atoms): 115 to 838 s each on 16 vCPUs (AMD EPYC, Intel Xeon).", "HSE06 single point, 4 runs (161 atoms): 594 to 730 s each on 16 vCPUs (AMD EPYC)."]}